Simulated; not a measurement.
{"formula": "Ba4BiTe3", "space_group": "Pm-3m", "property": "relaxed structure and formation energy", "method": {"name": "r²SCAN+rVV10", "program": "our DFT code"}, "notes": ["A learned potential took the relaxation's first steps, and DFT finished it. No distortion of lower symmetry was looked for, except any that an order of spins or orbitals brings, so the crystal may be unstable against one.", "The values with spin–orbit coupling rest on a further run, with no atom moved and the spins started along c. All the others leave it out. In our tests on six compounds, our DFT code and VASP differed by 0.01 eV per atom on average in the coupling's effect on the formation energy.", "The hull is built from a list of measured and predicted phases of these elements, in the same method. Most of those were relaxed by a learned potential and then loosely by DFT, which in a few left the potential's cell as it was.", "Without spin–orbit coupling, which lowers free atoms of Tl, Pb, Bi and Po, the cohesive energy is too high.", "The states at the Fermi level are averaged over about 0.1 eV.", "A label such as Ba1 counts that element's sites, in the structure's order.", "The formation energy is relative to bcc Ba, rhombohedral Bi and trigonal Te.", "Our list of phases has no other structure of this formula, so none was compared.", "r²SCAN+rVV10 can give a metal moments that are too large, or that the real one lacks, and can choose the wrong order."], "values": {"formation_energy_eV_per_atom": -1.767, "energy_above_hull_meV_per_atom": 94, "cohesive_energy_eV_per_atom": 4.14, "band_gap_eV": 0.0, "states_at_fermi_level_per_eV_per_atom": 0.39, "unenhanced_sommerfeld_coefficient_mJ_per_K2_per_mol_of_atoms": 0.91, "density_g_per_cm3": 5.42, "volume_Å3_per_atom": 43.7, "magnetic_order": "ferromagnetic", "kind_of_order_is_decided_in_this_method": true, "net_moment_μB_per_formula_unit": 0.95, "formation_energy_with_spin_orbit_eV_per_atom": -1.793, "band_gap_with_spin_orbit_eV": 0.0, "states_at_fermi_level_with_spin_orbit_per_eV_per_atom": 0.38, "dimensions_of_bonding": 3, "is_polar": false, "nearest_neighbours_Å": {"Ba–Bi": 3.52, "Ba–Te": 3.52}, "neighbours": {"Ba1": "6 Te at 3.52 Å [BaTe₆ octahedron]", "Ba2": "2 Bi at 3.52 Å and 4 Te at 3.52 Å", "Bi": "6 Ba at 3.52 Å [octahedron]", "Te": "6 Ba at 3.52 Å"}, "lowest_mixture_of_other_formulas": [{"formula": "BaTe", "space_group": "Fm-3m", "share_of_atoms": 0.75, "formation_energy_eV_per_atom": -2.114, "structure_is_from": "the Materials Project"}, {"formula": "Ba11Bi10", "space_group": "Immm", "share_of_atoms": 0.202, "formation_energy_eV_per_atom": -1.142, "structure_is_by_analogy": true}, {"formula": "Ba2Bi3", "space_group": "Immm", "share_of_atoms": 0.048, "formation_energy_eV_per_atom": -0.952, "structure_is_from": "the Materials Project"}], "energy_above_that_mixture_meV_per_atom": 94}, "structure": {"cell": {"a": 7.045}, "sites": [["Ba", "1a", 0, 0, 0], ["Ba", "3c", 0, 0.5, 0.5], ["Bi", "1b", 0.5, 0.5, 0.5], ["Te", "3d", 0.5, 0, 0]], "relaxed_in": "r²SCAN+rVV10", "before_relaxation": {"source": "a calculated one from the Alexandria database", "space_group": "Pm-3m", "cell": {"a": 7.11}, "sites": [["Ba", "1a", 0, 0, 0], ["Ba", "3c", 0, 0.5, 0.5], ["Bi", "1b", 0.5, 0.5, 0.5], ["Te", "3d", 0.5, 0, 0]]}}, "notes_on_the_results": {"notes": ["Through its 6 Te, Ba1 shares edges with 12 Ba, and corners with 6 Ba (Ba–Te–Ba 180°). Through its 4 Te, Ba2 shares edges with 4 Ba, and corners with 12 Ba (Ba–Te–Ba 90 to 180°). That count leaves out Bi.", "Spin–orbit coupling takes its largest spin moment from 0.44 to 0.16 μB."], "on_the_method": {"known_error": "On compounds with a large volume per atom in our tests, it missed measured formation enthalpies by 0.06 eV per atom and volumes by 1.7% on average. Its competing phases and elements may have used any of our builds. Put on one zero, their energies agreed within 0.13 meV per atom in nine of ten, but about one magnetic run in fifty ended in another state."}}, "run_times": {"relaxation_and_ground_state": ["The learned potential PET-MAD, first guess at the structure, which DFT may not use (8 atoms): 11 s on 4 vCPUs (AMD EPYC).", "Our DFT code, r²SCAN+rVV10 single point, 6 runs (8 atoms): from 8 s (5×5×5 k-mesh, light settings) to 18 s (5×5×5 k-mesh, spin-polarised, light settings) on 4 vCPUs (AMD EPYC), summing to 80 s.", "Our DFT code, r²SCAN+rVV10 single point, 3 runs (16 atoms, spin-polarised, light settings): from 9 s (54 k-points) to 18 s (4×4×4 k-mesh) on 16 vCPUs (AMD EPYC), summing to 39 s.", "Our DFT code, r²SCAN+rVV10 relaxation, 3 runs (spin-polarised): from 10 s (8 atoms, 256 k-points, 2 steps) to 23 s (16 atoms, 128 k-points, 3 steps) on 16 vCPUs (AMD EPYC), summing to 44 s.", "Our DFT code, r²SCAN+rVV10 relaxation (16 atoms, 128 k-points, spin-polarised, 3 steps): 2.9 min on 32 vCPUs (AMD EPYC).", "Our DFT code, r²SCAN+rVV10 single point (16 atoms, 128 k-points, spin-polarised): 1.8 min on 16 vCPUs (AMD EPYC).", "Our DFT code, r²SCAN+rVV10 single point with band energies (8 atoms, 256 k-points, bands at 48 k-points, spin-polarised): 15 s on 16 vCPUs (AMD EPYC).", "Our DFT code, r²SCAN+rVV10 single point with band energies (8 atoms, 256 k-points, bands at 2 k-points, spin-polarised): 21 s on 4 vCPUs (AMD EPYC).", "Our DFT code, r²SCAN+rVV10 single point with density of states (8 atoms, 54 k-points, 432-point k-mesh for the density of states, spin-polarised): 9 s on 16 vCPUs (AMD EPYC).", "Our DFT code, r²SCAN+rVV10+SOC single point with density of states (8 atoms, 54 k-points, 432-point k-mesh for the density of states): 21 s on 16 vCPUs (AMD EPYC).", "Together these used 2.7 vCPU-hours."]}}